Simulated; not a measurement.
{"formula": "Li4TaNb3O12", "space_group": "R3", "property": "barrier to an ion's migration", "of": {"ion": "Li", "charge": 1, "mechanism": "vacancy", "path": "the easiest"}, "method": {"name": "r²SCAN in a supercell, on paths from nudged elastic bands in the learned potential PET-MAD", "program": "The DFT code, with UPET 0.3.1 and ASE 3.30 for the paths"}, "notes": ["The barrier is the least energy, above the lowest form of one isolated vacancy, at which the hops that were found join into an endless path. The energy to make the vacancy, its binding to other defects, and zero-point motion are left out.", "The supercell has 80 atoms and repeats every 10.3 Å, with the crystal's lattice held. The vacancy is made by removing Li⁺, against a uniform background charge, so no polaron goes with it.", "The potential's own values, the neighbours at the saddle and the size corrections come from structures that the learned potential PET-MAD relaxed and DFT didn't. The potential was trained on r²SCAN, and has no notion of charge.", "Each energy has its own size correction, for the strain between the defect and its periodic copies, which the potential finds in a cell of 320 atoms.", "An element's sites are numbered in the order in which the structure lists them.", "Fixed settings of the search for hops, unless a run says otherwise: BFGS relaxes the defect's forms to 0.015 eV/Å or for 150 steps, whichever comes first. A band starts with 5 to 9 images between its ends, and has springs of 1 eV/Å² and the improved tangent. FIRE moves it to 0.3 eV/Å or for 25 steps, and then, with its top image climbing and looser limits for the others, to 0.04 eV/Å or for 80 steps. A band that passes a resting place is split there. A top image that hasn't settled is then moved on its own, by BFGS. A hop is given up if its ends relax to other places, if over 0.12 eV/Å is left on its top image, or if an atom jumps over 2.2 Å between images. In a larger cell BFGS relaxes each form and saddle to 0.01 eV/Å or for 110 steps, with a saddle kept from moving along its band. Any band still running 120 minutes into the search is stopped, and so is any relaxation at 180 minutes.", "Fixed settings of DFT's correction of a hop: it takes up to 10 quasi-Newton steps, which start from the potential's force constants and move no atom over 0.2 Å. They end once the next is predicted to change the energy by under 0.02 eV, or 0.06 after the last that is allowed, and that change is added. A saddle whose first forces reach 0.15 eV/Å (rms) is also tested by a step off it, if any step is left.", "The values leave out spin–orbit coupling.", "The remaining notes are on the crystal's structure and ground state.", "In a wide-gap oxide of Ti, V, Nb, Ta, Mo or W, the gap in r²SCAN is typically 0 to 15% below the measured edge of absorption, by our tests."], "caution": "Some of these results are doubtful; see the notes after them.", "values": {"barrier_eV": 1.29, "path_crosses_the_crystal": "in the ab plane", "hops_calculated_in_DFT": [{"between": "Li2 and Li3", "length_Å": 3.75, "saddle_above_the_lowest_form_eV": 1.29}, {"between": "Li2 and Li1", "length_Å": 3.79, "saddle_above_the_lowest_form_eV": 1.3}, {"between": "Li3 and Li4", "length_Å": 3.76, "saddle_above_the_lowest_form_eV": 1.35}, {"between": "Li1 and Li4", "length_Å": 3.73, "saddle_above_the_lowest_form_eV": 1.37}], "energy_above_the_lowest_form_eV": {"Li2": 0.0, "Li1": 0.02, "Li3": 0.05, "Li4": 0.12}, "neighbours_of_the_moving_ion": {"at_the_limiting_saddle": "2 O at 1.74 to 1.79 Å, 3 more O at 2.07 to 2.57 Å and 4 Nb at 2.59 to 2.85 Å", "nearest_other_atom_there": "O at 2.91 Å", "nearest_O_there_had_they_not_moved": "1.43 to 1.62 Å", "nearest_O_when_it_is_on_its_lattice_site": "6 at 2.04 to 2.26 Å"}, "size_correction_in_the_barrier_eV": -0.04, "by_the_learned_potential_alone": {"barrier_eV": 1.22, "energies_along_the_limiting_hop_without_size_correction_eV": [0.01, 0.24, 0.86, 1.26, 1.13, 0.78, 0.42, 0.21, 0.07], "limiting_hop_bows_by_Å": 0.7}}, "structure": {"cell": {"a": 5.137, "c": 27.725}, "sites": [["Li", "3a", 0, 0, 0], ["Li", "3a", 0, 0, 0.248], ["Li", "3a", 0, 0, 0.4984], ["Li", "3a", 0, 0, 0.7486], ["Ta", "3a", 0, 0, 0.3573], ["Nb", "3a", 0, 0, 0.1076], ["Nb", "3a", 0, 0, 0.6077], ["Nb", "3a", 0, 0, 0.8577], ["O", "9b", 0.0099, 0.3783, 0.4732], ["O", "9b", 0.0105, 0.6318, 0.723], ["O", "9b", 0.0101, 0.6316, 0.2232], ["O", "9b", 0.0108, 0.3799, 0.9732]], "relaxed_in": "r²SCAN", "starting_structure": "an ordered model of a disordered alloy, made by putting other elements into a structure from the Materials Project or the Crystallography Open Database and relaxing it with the learned potential PET-OMat"}, "ground_state": {"method": "r²SCAN", "program": "dft", "energy_above_hull_meV_per_atom": 1, "magnetic_order": "none"}, "notes_on_the_results": {"notes": ["As the potential relaxes it, without DFT, the vacancy is lowest at Li1. It is as low at Li2, 0.07 eV higher at Li3 and 0.13 eV higher at Li4.", "For the lowest vacancy, the limiting saddle, the other forms and 1 of the other saddles, DFT's energy is that of a structure which the potential relaxed and DFT didn't, since DFT's forces on it were already small.", "On the potential's vacancy and saddle, r²SCAN found forces of 0.06 eV/Å (rms), so small that the energy to be gained by relaxing was only estimated.", "Joining hops into one network in all three directions takes 1.37 eV, by a calculation that rests partly on structures which only the potential relaxed.", "In the supercell the potential has 1.26 eV for the saddle that limits its own easiest path, and on the same structures, with no atom moved, a second potential, PET-OMat, has 1.34 eV.", "The search follows a limited number of forms and hops, and can miss a lower path. Of 10 candidate hops, 8 were followed to a saddle."]}, "run_times": {"this_property": ["The learned potential PET-MAD, relaxations and nudged elastic bands for a vacancy's hops (79 atoms, at least 8 paths, minima and saddles relaxed again with 319 atoms): 6.8 min on 16 vCPUs (AMD EPYC).", "The learned potential PET-MAD, finite-difference Hessian to precondition DFT's steps, 8 runs (79 atoms): 53 s to 2.2 min each on 4 vCPUs, summing to 8.7 min.", "r²SCAN single point, 10 runs (79 atoms, 1 k-point, charged cell): 12 to 22 s each on 4 vCPUs (AMD EPYC), summing to 2.9 min.", "Together these used 2.6 vCPU-hours."]}}